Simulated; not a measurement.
{"formula": "Ba4AgAuI2", "space_group": "P2/m", "property": "Mössbauer parameters", "of": {"nucleus": "197Au"}, "method": {"name": "r²SCAN+rVV10", "program": "dft", "known_error": "Those of linear gold(I) were 11 to 38% too small, and those of square-planar gold(III) up to 1.9 mm/s off, most of all where the measured one is near zero."}, "notes": ["Spin–orbit coupling is left out, which can move the gradients at and beside Au and I. In our tests it moved some heavy elements' by next to nothing, and Bi's in Bi₂Se₃ by over half.", "The line was fitted to shifts from −1.47 to +2.45 mm/s, so one outside that range may be further off.", "The remaining notes are on the crystal's structure and ground state.", "r²SCAN+rVV10 puts Cu's and Ag's filled d levels too high, so such a compound's gap is typically 0.6 to 1.1 eV too narrow, and can close."], "structure": {"cell": {"a": 8.081, "b": 4.662, "c": 9.189, "beta": 107.01}, "sites": [["Ba", "2m", 0.2675, 0, 0.7891], ["Ba", "2n", 0.2429, 0.5, 0.2142], ["Ag", "1a", 0, 0, 0], ["Au", "1e", 0.5, 0.5, 0], ["I", "1f", 0, 0.5, 0.5], ["I", "1g", 0.5, 0, 0.5]], "relaxed_in": "r²SCAN+rVV10", "starting_structure": "a calculated one from the Alexandria database"}, "values": {"sites": {"Au": {"isomer_shift_mm_per_s": null, "quadrupole_splitting_mm_per_s": -0.51, "Vzz_1e21_V_per_m2": -4.79, "asymmetry": 0.25, "Vzz_axis": "at 50° to its shortest bond (to Ba)"}}}, "ground_state": {"method": "r²SCAN+rVV10", "program": "dft", "energy_above_hull_meV_per_atom": 10, "magnetic_order": "none"}, "notes_on_the_results": {"notes": ["The parameters are for atoms at rest. Velocities are for the γ ray of 77.3 keV. The splitting has the sign of eQVzz, for the ground level's tabulated quadrupole moment Q of +547 mb (Stone, IAEA, INDC(NDS)-0833, 2021).", "At Au the isomer shift comes out as +8.42 mm/s.", "At Au, a coarser mesh of k-points changes the quadrupole splitting by 0.04 mm/s.", "By Löwdin's projections in the DFT code, Au's d orbitals hold 9.67 electrons, and dxy + dx²−y² − (dxz + dyz)/2 − dz² is 0.00, with z along the axis of Vzz. These counts move charge from anions to cations, so they compare only between sites with like neighbours, and to about 0.03 electron. A positive imbalance makes Vzz more positive, but uneven p orbitals, which aren't counted, often outweigh it.", "The isomer shift is against a source in Pt, from the density at the nucleus by a straight line that is fitted to the measured shifts of 12 sites. It misses those by nearly a fifth of their range, so the shift isn't given as a value."]}, "run_times": {"this_property": ["r²SCAN+rVV10 single point with electric field gradients (8 atoms, 1,188 k-points): 39 s on 16 vCPUs (Intel Xeon).", "r²SCAN+rVV10 single point with electric field gradients on a coarser k-mesh as a check (8 atoms, 560 k-points): 2.5 min on 4 vCPUs (Intel Xeon).", "r²SCAN+rVV10 single point (8 atoms, 270 k-points): 22 s on 16 vCPUs (Intel Xeon).", "Together these used 26 vCPU-minutes."]}}